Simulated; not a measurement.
{"material": "amorphous La₀.₇Hf₀.₃O₁.₄₁N₀.₁₆ on 4H-SiC", "family": "amorphous insulators on GaN and silicon carbide", "design": {"channel": "4H-SiC", "host": "La", "guest": "Hf", "share": 0.3, "nitrogen": 0.1}, "what": "one periodic stack of amorphous La₀.₇Hf₀.₃O₁.₄₁N₀.₁₆ and 4H-SiC(0001), with two interfaces", "formula": "Hf10La24C120H24N6O59Si120", "method": "Quenched from the melt with the learned potential PET-MAD, and partly relaxed in r²SCAN with the channel's inner planes held. The barriers use this stack's line-up, HSE06 edges for the channel, and dielectric-dependent PBE0 edges for the vibrating glass. The channel is two mirrored halves, whose backs are capped with hydrogen and face each other across a gap.", "check_against_measurements": {"summary": "Barriers for holes were compared with 18 photoemission values from three groups, mostly of simple oxides on GaN. A change of insulator within one group's values was 0.63 eV off, against 1.03 eV for predicting no change, but among the metal oxides alone it was hardly better than predicting no change. Barriers for electrons failed the same check (1.6 eV off, no better than no change), and oxynitrides, the interface's own dipole and the other properties are unchecked.", "properties": {"barrier for holes": {"bar": "missed, with an error in a change of 0.63 eV, where 0.5 was allowed and predicting no change gives 1.03", "least_change_taken_as_resolved": "0.65 eV"}}, "failed": {"barrier for electrons": "an error in a change of 1.63 eV, against a bar of 0.50 and 1.60 for predicting no change"}}, "known_limit": "Against 12 measured cases on GaN and SiC, ten of this method's conduction edges were within about 0.8 eV, as often high as low. MgO's was about 3 eV too low, and that of an oxide of Al and Ti 1.5 eV too high. So a change in the barrier for electrons between insulators was no better than predicting none.", "caveats": ["By our own rule, a cell is partly crystallised if its cations' strongest Bragg peak is over half a perfect crystal's. Glassy ones have 0.15 to 0.4 of it, and some lie between.", "The hybrid's gaps of these glasses can miss those of real films by about 2 eV either way. Silica's is 9.9 eV against a measured 8.9 (Afanas'ev and Stesmans, 2000), and MgO's barriers on GaN are 2.3 eV for holes and 0.1 for electrons, against a measured 1.2 and 2.8 (Supardan and colleagues, 2019)."], "quench_ps": 13.8, "partly_crystallised": false, "strongest_bragg_peak_of_the_cations": 0.462, "barriers_ev": {"electrons": 0.764, "holes": 0.704}, "r2scan_gap_at_one_k_point_ev": 1.763, "largest_force_left_ev_angstrom": 0.226, "structure_from_learned_potential": {"lattice_angstrom": [[9.228, 5.328, 0.0], [-9.228, 5.328, 0.0], [0.0, 0.0, 45.676]], "sites_fractional": [["Si", 0.0087, 0.5007, 0.6003], ["Si", 0.1738, 0.8382, 0.6034], ["Si", 0.0006, 0.0018, 0.601], ["Si", 0.1747, 0.3351, 0.6004], ["Si", 0.3387, 0.6713, 0.5994], ["Si", 0.3424, 0.1737, 0.6004], ["Si", 0.5054, 0.5027, 0.5919], ["Si", 0.6671, 0.8361, 0.6017], ["Si", 0.5056, 0.0085, 0.6013], ["Si", 0.675, 0.344, 0.6008], ["Si", 0.8402, 0.6749, 0.6013], ["Si", 0.8339, 0.1707, 0.6007], ["C", 0.1717, 0.6706, 0.5868], ["C", 0.3378, 0.0044, 0.5871], ["C", 0.1705, 0.1675, 0.587], ["C", 0.3369, 0.5027, 0.5853], ["C", 0.5046, 0.8393, 0.5868], ["C", 0.5065, 0.3366, 0.585], ["C", 0.6725, 0.6725, 0.5864], ["C", 0.8336, 0.0018, 0.5874], ["C", 0.6705, 0.1742, 0.5865], ["C", 0.8419, 0.5078, 0.5872], ["C", 0.0055, 0.8381, 0.5872], ["C", 0.0056, 0.3331, 0.5865], ["Si", 0.1673, 0.668, 0.5454], ["Si", 0.3335, 0.0001, 0.5456], ["Si", 0.1665, 0.1659, 0.5453], ["Si", 0.3328, 0.5001, 0.5438], ["Si", 0.501, 0.8351, 0.5453], ["Si", 0.5009, 0.3328, 0.5438], ["Si", 0.6684, 0.6684, 0.5443], ["Si", 0.833, 0.0003, 0.5455], ["Si", 0.6672, 0.1679, 0.5452], ["Si", 0.8353, 0.5016, 0.5454], ["Si", 0.0016, 0.8341, 0.5456], ["Si", 0.0007, 0.3329, 0.5451], ["C", 0.1667, 0.5, 0.5312], ["C", 0.3333, 0.8333, 0.5312], ["C", 0.1667, 1.0, 0.5312], ["C", 0.3333, 0.3333, 0.5312], ["C", 0.5, 0.6667, 0.5312], ["C", 0.5, 0.1667, 0.5312], ["C", 0.6667, 0.5, 0.5312], ["C", 0.8333, 0.8333, 0.5312], ["C", 0.6667, 1.0, 0.5312], ["C", 0.8333, 0.3333, 0.5312], ["C", 0.0, 0.6667, 0.5312], ["C", 0.0, 0.1667, 0.5312], ["Si", 0.1667, 0.5, 0.4897], ["Si", 0.3333, 0.8333, 0.4897], ["Si", 0.1667, 1.0, 0.4897], ["Si", 0.3333, 0.3333, 0.4897], ["Si", 0.5, 0.6667, 0.4897], ["Si", 0.5, 0.1667, 0.4897], ["Si", 0.6667, 0.5, 0.4897], ["Si", 0.8333, 0.8333, 0.4897], ["Si", 0.6667, 1.0, 0.4897], ["Si", 0.8333, 0.3333, 0.4897], ["Si", 0.0, 0.6667, 0.4897], ["Si", 0.0, 0.1667, 0.4897], ["C", 0.1667, 0.6667, 0.4759], ["C", 0.3333, 0.0, 0.4759], ["C", 0.1667, 0.1667, 0.4759], ["C", 0.3333, 0.5, 0.4759], ["C", 0.5, 0.8333, 0.4759], ["C", 0.5, 0.3333, 0.4759], ["C", 0.6667, 0.6667, 0.4759], ["C", 0.8333, 0.0, 0.4759], ["C", 0.6667, 0.1667, 0.4759], ["C", 0.8333, 0.5, 0.4759], ["C", 0.0, 0.8333, 0.4759], ["C", 0.0, 0.3333, 0.4759], ["Si", 0.1667, 0.6667, 0.4346], ["Si", 0.3333, 0.0, 0.4346], ["Si", 0.1667, 0.1667, 0.4346], ["Si", 0.3333, 0.5, 0.4346], ["Si", 0.5, 0.8333, 0.4346], ["Si", 0.5, 0.3333, 0.4346], ["Si", 0.6667, 0.6667, 0.4346], ["Si", 0.8333, 0.0, 0.4346], ["Si", 0.6667, 0.1667, 0.4346], ["Si", 0.8333, 0.5, 0.4346], ["Si", 0.0, 0.8333, 0.4346], ["Si", 0.0, 0.3333, 0.4346], ["C", 1.0, 0.5, 0.4209], ["C", 0.1667, 0.8333, 0.4209], ["C", 0.0, 0.0, 0.4209], ["C", 0.1667, 0.3333, 0.4209], ["C", 0.3333, 0.6667, 0.4209], ["C", 0.3333, 0.1667, 0.4209], ["C", 0.5, 0.5, 0.4209], ["C", 0.6667, 0.8333, 0.4209], ["C", 0.5, 1.0, 0.4209], ["C", 0.6667, 0.3333, 0.4209], ["C", 0.8333, 0.6667, 0.4209], ["C", 0.8333, 0.1667, 0.4209], ["Si", 1.0, 0.5, 0.3795], ["Si", 0.1667, 0.8333, 0.3795], ["Si", 0.0, 0.0, 0.3795], ["Si", 0.1667, 0.3333, 0.3795], ["Si", 0.3333, 0.6667, 0.3795], ["Si", 0.3333, 0.1667, 0.3795], ["Si", 0.5, 0.5, 0.3795], ["Si", 0.6667, 0.8333, 0.3795], ["Si", 0.5, 1.0, 0.3795], ["Si", 0.6667, 0.3333, 0.3795], ["Si", 0.8333, 0.6667, 0.3795], ["Si", 0.8333, 0.1667, 0.3795], ["C", 0.1667, 0.6667, 0.3657], ["C", 0.3333, 0.0, 0.3657], ["C", 0.1667, 0.1667, 0.3657], ["C", 0.3333, 0.5, 0.3657], ["C", 0.5, 0.8333, 0.3657], ["C", 0.5, 0.3333, 0.3657], ["C", 0.6667, 0.6667, 0.3657], ["C", 0.8333, 0.0, 0.3657], ["C", 0.6667, 0.1667, 0.3657], ["C", 0.8333, 0.5, 0.3657], ["C", 0.0, 0.8333, 0.3657], ["C", 0.0, 0.3333, 0.3657], ["H", 0.1667, 0.6667, 0.3422], ["H", 0.3333, 0.0, 0.3422], ["H", 0.1667, 0.1667, 0.3422], ["H", 0.3333, 0.5, 0.3422], ["H", 0.5, 0.8333, 0.3422], ["H", 0.5, 0.3333, 0.3422], ["H", 0.6667, 0.6667, 0.3422], ["H", 0.8333, 0.0, 0.3422], ["H", 0.6667, 0.1667, 0.3422], ["H", 0.8333, 0.5, 0.3422], ["H", 0.0, 0.8333, 0.3422], ["H", 0.0, 0.3333, 0.3422], ["Si", 0.9893, 0.493, 0.0001], ["Si", 0.1626, 0.8286, 0.9958], ["Si", 0.9982, 0.0008, 0.9981], ["Si", 0.1603, 0.334, 0.0011], ["Si", 0.3325, 0.6647, 0.9985], ["Si", 0.328, 0.1657, 0.0002], ["Si", 0.4942, 0.4969, 0.0042], ["Si", 0.6667, 0.8356, 0.9983], ["Si", 0.498, 1.0, 0.9991], ["Si", 0.6586, 0.3277, 0.0015], ["Si", 0.8247, 0.6591, 0.999], ["Si", 0.8285, 0.1637, 0.9985], ["C", 0.1625, 0.663, 0.0119], ["C", 0.3286, 0.9975, 0.0125], ["C", 0.1631, 0.1665, 0.0137], ["C", 0.3281, 0.4989, 0.0147], ["C", 0.4982, 0.8328, 0.0127], ["C", 0.4936, 0.3295, 0.0149], ["C", 0.6637, 0.6671, 0.0137], ["C", 0.8324, 0.9993, 0.0131], ["C", 0.6631, 0.1636, 0.0141], ["C", 0.8264, 0.4966, 0.0145], ["C", 0.9957, 0.8299, 0.0113], ["C", 0.9936, 0.3303, 0.0142], ["Si", 0.1662, 0.6666, 0.054], ["Si", 0.3322, 0.999, 0.0543], ["Si", 0.1657, 0.1662, 0.055], ["Si", 0.3326, 0.5001, 0.0557], ["Si", 0.4998, 0.8335, 0.0544], ["Si", 0.4987, 0.3324, 0.0559], ["Si", 0.6665, 0.6672, 0.0552], ["Si", 0.8333, 0.9999, 0.0545], ["Si", 0.6663, 0.1657, 0.055], ["Si", 0.8326, 0.4998, 0.0553], ["Si", 0.9995, 0.8327, 0.0538], ["Si", 0.9985, 0.3325, 0.0552], ["C", 0.1667, 0.5, 0.0688], ["C", 0.3333, 0.8333, 0.0688], ["C", 0.1667, 1.0, 0.0688], ["C", 0.3333, 0.3333, 0.0688], ["C", 0.5, 0.6667, 0.0688], ["C", 0.5, 0.1667, 0.0688], ["C", 0.6667, 0.5, 0.0688], ["C", 0.8333, 0.8333, 0.0688], ["C", 0.6667, 1.0, 0.0688], ["C", 0.8333, 0.3333, 0.0688], ["C", 0.0, 0.6667, 0.0688], ["C", 0.0, 0.1667, 0.0688], ["Si", 0.1667, 0.5, 0.1102], ["Si", 0.3333, 0.8333, 0.1102], ["Si", 0.1667, 1.0, 0.1102], ["Si", 0.3333, 0.3333, 0.1102], ["Si", 0.5, 0.6667, 0.1102], ["Si", 0.5, 0.1667, 0.1102], ["Si", 0.6667, 0.5, 0.1102], ["Si", 0.8333, 0.8333, 0.1102], ["Si", 0.6667, 1.0, 0.1102], ["Si", 0.8333, 0.3333, 0.1102], ["Si", 0.0, 0.6667, 0.1102], ["Si", 0.0, 0.1667, 0.1102], ["C", 0.1667, 0.6667, 0.1241], ["C", 0.3333, 0.0, 0.1241], ["C", 0.1667, 0.1667, 0.1241], ["C", 0.3333, 0.5, 0.1241], ["C", 0.5, 0.8333, 0.1241], ["C", 0.5, 0.3333, 0.1241], ["C", 0.6667, 0.6667, 0.1241], ["C", 0.8333, 0.0, 0.1241], ["C", 0.6667, 0.1667, 0.1241], ["C", 0.8333, 0.5, 0.1241], ["C", 0.0, 0.8333, 0.1241], ["C", 0.0, 0.3333, 0.1241], ["Si", 0.1667, 0.6667, 0.1654], ["Si", 0.3333, 0.0, 0.1654], ["Si", 0.1667, 0.1667, 0.1654], ["Si", 0.3333, 0.5, 0.1654], ["Si", 0.5, 0.8333, 0.1654], ["Si", 0.5, 0.3333, 0.1654], ["Si", 0.6667, 0.6667, 0.1654], ["Si", 0.8333, 0.0, 0.1654], ["Si", 0.6667, 0.1667, 0.1654], ["Si", 0.8333, 0.5, 0.1654], ["Si", 0.0, 0.8333, 0.1654], ["Si", 0.0, 0.3333, 0.1654], ["C", 1.0, 0.5, 0.179], ["C", 0.1667, 0.8333, 0.179], ["C", 0.0, 0.0, 0.179], ["C", 0.1667, 0.3333, 0.179], ["C", 0.3333, 0.6667, 0.179], ["C", 0.3333, 0.1667, 0.179], ["C", 0.5, 0.5, 0.179], ["C", 0.6667, 0.8333, 0.179], ["C", 0.5, 1.0, 0.179], ["C", 0.6667, 0.3333, 0.179], ["C", 0.8333, 0.6667, 0.179], ["C", 0.8333, 0.1667, 0.179], ["Si", 1.0, 0.5, 0.2205], ["Si", 0.1667, 0.8333, 0.2205], ["Si", 0.0, 0.0, 0.2205], ["Si", 0.1667, 0.3333, 0.2205], ["Si", 0.3333, 0.6667, 0.2205], ["Si", 0.3333, 0.1667, 0.2205], ["Si", 0.5, 0.5, 0.2205], ["Si", 0.6667, 0.8333, 0.2205], ["Si", 0.5, 1.0, 0.2205], ["Si", 0.6667, 0.3333, 0.2205], ["Si", 0.8333, 0.6667, 0.2205], ["Si", 0.8333, 0.1667, 0.2205], ["C", 0.1667, 0.6667, 0.2343], ["C", 0.3333, 0.0, 0.2343], ["C", 0.1667, 0.1667, 0.2343], ["C", 0.3333, 0.5, 0.2343], ["C", 0.5, 0.8333, 0.2343], ["C", 0.5, 0.3333, 0.2343], ["C", 0.6667, 0.6667, 0.2343], ["C", 0.8333, 0.0, 0.2343], ["C", 0.6667, 0.1667, 0.2343], ["C", 0.8333, 0.5, 0.2343], ["C", 0.0, 0.8333, 0.2343], ["C", 0.0, 0.3333, 0.2343], ["H", 0.1667, 0.6667, 0.2577], ["H", 0.3333, 0.0, 0.2577], ["H", 0.1667, 0.1667, 0.2577], ["H", 0.3333, 0.5, 0.2577], ["H", 0.5, 0.8333, 0.2577], ["H", 0.5, 0.3333, 0.2577], ["H", 0.6667, 0.6667, 0.2577], ["H", 0.8333, 0.0, 0.2577], ["H", 0.6667, 0.1667, 0.2577], ["H", 0.8333, 0.5, 0.2577], ["H", 0.0, 0.8333, 0.2577], ["H", 0.0, 0.3333, 0.2577], ["La", 0.5694, 0.7361, 0.7316], ["O", 0.9628, 0.4749, 0.9648], ["Hf", 0.7779, 0.4353, 0.9356], ["O", 0.3253, 0.1703, 0.9636], ["O", 0.0173, 0.4884, 0.6357], ["O", 0.3617, 0.6507, 0.7577], ["Hf", 0.124, 0.8607, 0.7325], ["O", 0.5592, 0.0044, 0.7051], ["O", 0.1278, 0.5201, 0.8023], ["N", 0.9717, 0.8349, 0.701], ["O", 0.9882, 0.9985, 0.8334], ["O", 0.6337, 0.3427, 0.8472], ["O", 0.8674, 0.5662, 0.8164], ["O", 0.8182, 0.1563, 0.9635], ["O", 0.6634, 0.4984, 0.9096], ["La", 0.1964, 0.0448, 0.6667], ["O", 0.1347, 0.5587, 0.877], ["O", 0.7324, 0.375, 0.7696], ["O", 0.335, 0.9733, 0.7658], ["O", 0.6747, 0.3634, 0.6359], ["La", 0.8166, 0.0385, 0.8057], ["O", 0.1582, 0.3429, 0.9655], ["O", 0.21, 0.2493, 0.8568], ["O", 0.0144, 0.0174, 0.9624], ["O", 0.8612, 0.0323, 0.689], ["La", 0.4345, 0.3077, 0.8773], ["O", 0.1447, 0.2938, 0.7164], ["Hf", 0.6079, 0.1426, 0.8375], ["O", 0.0319, 0.2074, 0.9065], ["O", 0.3831, 0.7409, 0.8406], ["Hf", 0.9503, 0.7861, 0.8262], ["O", 0.6763, 0.0197, 0.856], ["La", 0.1645, 0.532, 0.7287], ["O", 0.8429, 0.2842, 0.8274], ["O", 0.8015, 0.6368, 0.9633], ["N", 0.1783, 0.0436, 0.9071], ["La", 0.2555, 0.8437, 0.8664], ["La", 0.1471, 0.5381, 0.9302], ["La", 0.7762, 0.5284, 0.7295], ["O", 0.5272, 0.7506, 0.9064], ["O", 0.3945, 0.0784, 0.839], ["La", 0.959, 0.0776, 0.7357], ["O", 0.6606, 0.8157, 0.6377], ["O", 0.3645, 0.1993, 0.6354], ["O", 0.3523, 0.661, 0.6346], ["O", 0.8459, 0.916, 0.894], ["O", 0.4777, 0.5107, 0.847], ["O", 0.3395, 0.3822, 0.9176], ["La", 0.6141, 0.7717, 0.8617], ["O", 0.9084, 0.4095, 0.6959], ["O", 0.8266, 0.1758, 0.6364], ["La", 0.9538, 0.8075, 0.926], ["O", 0.7427, 0.7523, 0.8149], ["O", 0.1927, 0.7554, 0.7045], ["La", 0.3871, 0.8273, 0.6721], ["O", 0.4242, 0.9832, 0.9033], ["La", 0.6101, 0.4886, 0.8054], ["La", 0.0155, 0.2916, 0.6682], ["O", 0.9636, 0.5943, 0.9157], ["Hf", 0.8245, 0.8495, 0.6689], ["La", 0.233, 0.4708, 0.8443], ["Hf", 0.1692, 0.2047, 0.9361], ["La", 0.6949, 0.0268, 0.9238], ["Hf", 0.2534, 0.0451, 0.7964], ["O", 0.3826, 0.2625, 0.7851], ["La", 0.6045, 0.12, 0.75], ["O", 0.3395, 0.6493, 0.9632], ["N", 0.1791, 0.8393, 0.6408], ["Hf", 0.9153, 0.4152, 0.793], ["O", 0.6713, 0.8336, 0.9628], ["O", 0.5788, 0.3042, 0.7138], ["O", 0.0846, 0.9885, 0.7672], ["O", 0.7262, 0.9575, 0.7572], ["O", 0.2007, 0.3448, 0.636], ["N", 0.1593, 0.8475, 0.8166], ["La", 0.4589, 0.5424, 0.6581], ["O", 0.4975, 0.0065, 0.9631], ["La", 0.3159, 0.7684, 0.7943], ["La", 0.6561, 0.2097, 0.6719], ["O", 0.5945, 0.0517, 0.7992], ["La", 0.8771, 0.4825, 0.8684], ["La", 0.3752, 0.3042, 0.736], ["La", 0.9885, 0.6398, 0.6672], ["O", 0.8373, 0.6923, 0.6372], ["O", 0.2593, 0.0689, 0.7151], ["O", 0.0203, 0.651, 0.7516], ["O", 0.638, 0.3207, 0.9665], ["O", 0.5886, 0.5403, 0.7523], ["O", 0.5136, 0.0179, 0.6369], ["Hf", 0.0435, 0.0717, 0.8771], ["O", 0.9163, 0.2483, 0.7698], ["O", 0.7654, 0.2913, 0.9069], ["N", 0.3698, 0.6048, 0.6956], ["Hf", 0.3323, 0.0051, 0.9392], ["O", 0.9897, 0.9986, 0.6374], ["La", 0.5388, 0.5981, 0.9386], ["N", 0.1694, 0.8304, 0.9579], ["O", 0.9757, 0.7528, 0.8672], ["O", 0.6668, 0.6718, 0.6893]]}, "structure_after_r2scan": {"lattice_angstrom": [[9.228, 5.328, 0.0], [-9.228, 5.328, 0.0], [0.0, 0.0, 45.676]], "sites_fractional": [["Si", 0.0082, 0.4984, 0.6001], ["Si", 0.1702, 0.8349, 0.6037], ["Si", 0.9987, 0.9992, 0.6004], ["Si", 0.1723, 0.3322, 0.5999], ["Si", 0.3377, 0.6707, 0.5997], ["Si", 0.34, 0.1707, 0.6005], ["Si", 0.5038, 0.501, 0.591], ["Si", 0.6655, 0.8348, 0.601], ["Si", 0.5024, 0.004, 0.6014], ["Si", 0.6743, 0.3414, 0.6015], ["Si", 0.8387, 0.6721, 0.6007], ["Si", 0.8327, 0.1681, 0.6006], ["C", 0.1706, 0.6689, 0.5868], ["C", 0.3356, 0.0017, 0.5873], ["C", 0.1691, 0.1654, 0.5868], ["C", 0.3357, 0.5015, 0.5854], ["C", 0.503, 0.8373, 0.5865], ["C", 0.5054, 0.3352, 0.5855], ["C", 0.6706, 0.6701, 0.5861], ["C", 0.8326, 0.0003, 0.5869], ["C", 0.6682, 0.1711, 0.5869], ["C", 0.8406, 0.5051, 0.5873], ["C", 0.0036, 0.8358, 0.5869], ["C", 0.0039, 0.3312, 0.5862], ["Si", 0.1673, 0.668, 0.5456], ["Si", 0.3328, 0.9994, 0.5458], ["Si", 0.1661, 0.1652, 0.5453], ["Si", 0.3327, 0.5001, 0.5438], ["Si", 0.5006, 0.8351, 0.5453], ["Si", 0.5008, 0.3324, 0.5439], ["Si", 0.6681, 0.668, 0.544], ["Si", 0.8327, 0.0002, 0.5454], ["Si", 0.6669, 0.1675, 0.5455], ["Si", 0.8354, 0.5011, 0.5456], ["Si", 0.0015, 0.8336, 0.5456], ["Si", 0.0003, 0.3323, 0.5451], ["C", 0.1667, 0.5, 0.5312], ["C", 0.3333, 0.8333, 0.5312], ["C", 0.1667, 1.0, 0.5312], ["C", 0.3333, 0.3333, 0.5312], ["C", 0.5, 0.6667, 0.5312], ["C", 0.5, 0.1667, 0.5312], ["C", 0.6667, 0.5, 0.5312], ["C", 0.8333, 0.8333, 0.5312], ["C", 0.6667, 1.0, 0.5312], ["C", 0.8333, 0.3333, 0.5312], ["C", 0.0, 0.6667, 0.5312], ["C", 0.0, 0.1667, 0.5312], ["Si", 0.1667, 0.5, 0.4897], ["Si", 0.3333, 0.8333, 0.4897], ["Si", 0.1667, 1.0, 0.4897], ["Si", 0.3333, 0.3333, 0.4897], ["Si", 0.5, 0.6667, 0.4897], ["Si", 0.5, 0.1667, 0.4897], ["Si", 0.6667, 0.5, 0.4897], ["Si", 0.8333, 0.8333, 0.4897], ["Si", 0.6667, 1.0, 0.4897], ["Si", 0.8333, 0.3333, 0.4897], ["Si", 0.0, 0.6667, 0.4897], ["Si", 0.0, 0.1667, 0.4897], ["C", 0.1667, 0.6667, 0.4759], ["C", 0.3333, 0.0, 0.4759], ["C", 0.1667, 0.1667, 0.4759], ["C", 0.3333, 0.5, 0.4759], ["C", 0.5, 0.8333, 0.4759], ["C", 0.5, 0.3333, 0.4759], ["C", 0.6667, 0.6667, 0.4759], ["C", 0.8333, 0.0, 0.4759], ["C", 0.6667, 0.1667, 0.4759], ["C", 0.8333, 0.5, 0.4759], ["C", 0.0, 0.8333, 0.4759], ["C", 0.0, 0.3333, 0.4759], ["Si", 0.1667, 0.6667, 0.4346], ["Si", 0.3333, 0.0, 0.4346], ["Si", 0.1667, 0.1667, 0.4346], ["Si", 0.3333, 0.5, 0.4346], ["Si", 0.5, 0.8333, 0.4346], ["Si", 0.5, 0.3333, 0.4346], ["Si", 0.6667, 0.6667, 0.4346], ["Si", 0.8333, 0.0, 0.4346], ["Si", 0.6667, 0.1667, 0.4346], ["Si", 0.8333, 0.5, 0.4346], ["Si", 0.0, 0.8333, 0.4346], ["Si", 0.0, 0.3333, 0.4346], ["C", 1.0, 0.5, 0.4209], ["C", 0.1667, 0.8333, 0.4209], ["C", 0.0, 0.0, 0.4209], ["C", 0.1667, 0.3333, 0.4209], ["C", 0.3333, 0.6667, 0.4209], ["C", 0.3333, 0.1667, 0.4209], ["C", 0.5, 0.5, 0.4209], ["C", 0.6667, 0.8333, 0.4209], ["C", 0.5, 1.0, 0.4209], ["C", 0.6667, 0.3333, 0.4209], ["C", 0.8333, 0.6667, 0.4209], ["C", 0.8333, 0.1667, 0.4209], ["Si", 1.0, 0.5, 0.3795], ["Si", 0.1667, 0.8333, 0.3795], ["Si", 0.0, 0.0, 0.3795], ["Si", 0.1667, 0.3333, 0.3795], ["Si", 0.3333, 0.6667, 0.3795], ["Si", 0.3333, 0.1667, 0.3795], ["Si", 0.5, 0.5, 0.3795], ["Si", 0.6667, 0.8333, 0.3795], ["Si", 0.5, 1.0, 0.3795], ["Si", 0.6667, 0.3333, 0.3795], ["Si", 0.8333, 0.6667, 0.3795], ["Si", 0.8333, 0.1667, 0.3795], ["C", 0.1667, 0.6667, 0.3657], ["C", 0.3333, 0.0, 0.3657], ["C", 0.1667, 0.1667, 0.3657], ["C", 0.3333, 0.5, 0.3657], ["C", 0.5, 0.8333, 0.3657], ["C", 0.5, 0.3333, 0.3657], ["C", 0.6667, 0.6667, 0.3657], ["C", 0.8333, 0.0, 0.3657], ["C", 0.6667, 0.1667, 0.3657], ["C", 0.8333, 0.5, 0.3657], ["C", 0.0, 0.8333, 0.3657], ["C", 0.0, 0.3333, 0.3657], ["H", 0.1667, 0.6667, 0.3422], ["H", 0.3333, 0.0, 0.3422], ["H", 0.1667, 0.1667, 0.3422], ["H", 0.3333, 0.5, 0.3422], ["H", 0.5, 0.8333, 0.3422], ["H", 0.5, 0.3333, 0.3422], ["H", 0.6667, 0.6667, 0.3422], ["H", 0.8333, 0.0, 0.3422], ["H", 0.6667, 0.1667, 0.3422], ["H", 0.8333, 0.5, 0.3422], ["H", 0.0, 0.8333, 0.3422], ["H", 0.0, 0.3333, 0.3422], ["Si", 0.9909, 0.4933, 0.9999], ["Si", 0.1613, 0.8286, 0.9959], ["Si", 0.9972, 0.9997, 0.9979], ["Si", 0.1581, 0.3307, 0.0012], ["Si", 0.3317, 0.6657, 0.998], ["Si", 0.3268, 0.164, 0.0004], ["Si", 0.4953, 0.4967, 0.0097], ["Si", 0.666, 0.8387, 0.9986], ["Si", 0.4979, 0.0013, 0.9995], ["Si", 0.6613, 0.3293, 0.0013], ["Si", 0.828, 0.6606, 0.9988], ["Si", 0.8279, 0.164, 0.9981], ["C", 0.163, 0.6632, 0.0118], ["C", 0.3284, 0.9976, 0.0128], ["C", 0.1625, 0.1654, 0.0137], ["C", 0.3286, 0.4983, 0.0141], ["C", 0.4969, 0.8329, 0.0127], ["C", 0.4942, 0.3292, 0.0148], ["C", 0.6634, 0.6666, 0.013], ["C", 0.8324, 0.9997, 0.0131], ["C", 0.6634, 0.1649, 0.0141], ["C", 0.8279, 0.4976, 0.0143], ["C", 0.9953, 0.8303, 0.0116], ["C", 0.9938, 0.3302, 0.0142], ["Si", 0.1663, 0.6669, 0.0539], ["Si", 0.3316, 0.9986, 0.0544], ["Si", 0.1649, 0.1653, 0.0549], ["Si", 0.3317, 0.4999, 0.0561], ["Si", 0.4994, 0.834, 0.0543], ["Si", 0.4988, 0.3315, 0.0565], ["Si", 0.6673, 0.6679, 0.0557], ["Si", 0.8333, 0.0004, 0.0543], ["Si", 0.6668, 0.1661, 0.0549], ["Si", 0.8334, 0.4998, 0.0551], ["Si", 0.9997, 0.8327, 0.0538], ["Si", 0.998, 0.3319, 0.055], ["C", 0.1667, 0.5, 0.0688], ["C", 0.3333, 0.8333, 0.0688], ["C", 0.1667, 1.0, 0.0688], ["C", 0.3333, 0.3333, 0.0688], ["C", 0.5, 0.6667, 0.0688], ["C", 0.5, 0.1667, 0.0688], ["C", 0.6667, 0.5, 0.0688], ["C", 0.8333, 0.8333, 0.0688], ["C", 0.6667, 1.0, 0.0688], ["C", 0.8333, 0.3333, 0.0688], ["C", 0.0, 0.6667, 0.0688], ["C", 0.0, 0.1667, 0.0688], ["Si", 0.1667, 0.5, 0.1102], ["Si", 0.3333, 0.8333, 0.1102], ["Si", 0.1667, 1.0, 0.1102], ["Si", 0.3333, 0.3333, 0.1102], ["Si", 0.5, 0.6667, 0.1102], ["Si", 0.5, 0.1667, 0.1102], ["Si", 0.6667, 0.5, 0.1102], ["Si", 0.8333, 0.8333, 0.1102], ["Si", 0.6667, 1.0, 0.1102], ["Si", 0.8333, 0.3333, 0.1102], ["Si", 0.0, 0.6667, 0.1102], ["Si", 0.0, 0.1667, 0.1102], ["C", 0.1667, 0.6667, 0.1241], ["C", 0.3333, 0.0, 0.1241], ["C", 0.1667, 0.1667, 0.1241], ["C", 0.3333, 0.5, 0.1241], ["C", 0.5, 0.8333, 0.1241], ["C", 0.5, 0.3333, 0.1241], ["C", 0.6667, 0.6667, 0.1241], ["C", 0.8333, 0.0, 0.1241], ["C", 0.6667, 0.1667, 0.1241], ["C", 0.8333, 0.5, 0.1241], ["C", 0.0, 0.8333, 0.1241], ["C", 0.0, 0.3333, 0.1241], ["Si", 0.1667, 0.6667, 0.1654], ["Si", 0.3333, 0.0, 0.1654], ["Si", 0.1667, 0.1667, 0.1654], ["Si", 0.3333, 0.5, 0.1654], ["Si", 0.5, 0.8333, 0.1654], ["Si", 0.5, 0.3333, 0.1654], ["Si", 0.6667, 0.6667, 0.1654], ["Si", 0.8333, 0.0, 0.1654], ["Si", 0.6667, 0.1667, 0.1654], ["Si", 0.8333, 0.5, 0.1654], ["Si", 0.0, 0.8333, 0.1654], ["Si", 0.0, 0.3333, 0.1654], ["C", 1.0, 0.5, 0.179], ["C", 0.1667, 0.8333, 0.179], ["C", 0.0, 0.0, 0.179], ["C", 0.1667, 0.3333, 0.179], ["C", 0.3333, 0.6667, 0.179], ["C", 0.3333, 0.1667, 0.179], ["C", 0.5, 0.5, 0.179], ["C", 0.6667, 0.8333, 0.179], ["C", 0.5, 1.0, 0.179], ["C", 0.6667, 0.3333, 0.179], ["C", 0.8333, 0.6667, 0.179], ["C", 0.8333, 0.1667, 0.179], ["Si", 1.0, 0.5, 0.2205], ["Si", 0.1667, 0.8333, 0.2205], ["Si", 0.0, 0.0, 0.2205], ["Si", 0.1667, 0.3333, 0.2205], ["Si", 0.3333, 0.6667, 0.2205], ["Si", 0.3333, 0.1667, 0.2205], ["Si", 0.5, 0.5, 0.2205], ["Si", 0.6667, 0.8333, 0.2205], ["Si", 0.5, 1.0, 0.2205], ["Si", 0.6667, 0.3333, 0.2205], ["Si", 0.8333, 0.6667, 0.2205], ["Si", 0.8333, 0.1667, 0.2205], ["C", 0.1667, 0.6667, 0.2343], ["C", 0.3333, 0.0, 0.2343], ["C", 0.1667, 0.1667, 0.2343], ["C", 0.3333, 0.5, 0.2343], ["C", 0.5, 0.8333, 0.2343], ["C", 0.5, 0.3333, 0.2343], ["C", 0.6667, 0.6667, 0.2343], ["C", 0.8333, 0.0, 0.2343], ["C", 0.6667, 0.1667, 0.2343], ["C", 0.8333, 0.5, 0.2343], ["C", 0.0, 0.8333, 0.2343], ["C", 0.0, 0.3333, 0.2343], ["H", 0.1667, 0.6667, 0.2577], ["H", 0.3333, 0.0, 0.2577], ["H", 0.1667, 0.1667, 0.2577], ["H", 0.3333, 0.5, 0.2577], ["H", 0.5, 0.8333, 0.2577], ["H", 0.5, 0.3333, 0.2577], ["H", 0.6667, 0.6667, 0.2577], ["H", 0.8333, 0.0, 0.2577], ["H", 0.6667, 0.1667, 0.2577], ["H", 0.8333, 0.5, 0.2577], ["H", 0.0, 0.8333, 0.2577], ["H", 0.0, 0.3333, 0.2577], ["La", 0.5699, 0.7265, 0.7305], ["O", 0.9663, 0.4755, 0.9646], ["Hf", 0.784, 0.4407, 0.9357], ["O", 0.3272, 0.1701, 0.9641], ["O", 0.0184, 0.4847, 0.6355], ["O", 0.3689, 0.684, 0.7548], ["Hf", 0.1065, 0.8392, 0.7316], ["O", 0.56, 0.9834, 0.7054], ["O", 0.1385, 0.5156, 0.7967], ["N", 0.9618, 0.8244, 0.7019], ["O", 0.049, 0.0149, 0.8286], ["O", 0.6399, 0.3378, 0.8472], ["O", 0.8732, 0.5629, 0.8168], ["O", 0.817, 0.158, 0.9632], ["O", 0.6735, 0.5122, 0.9103], ["La", 0.1902, 0.04, 0.6663], ["O", 0.1456, 0.5458, 0.8756], ["O", 0.7194, 0.3608, 0.7719], ["O", 0.3782, 0.0322, 0.771], ["O", 0.6764, 0.3583, 0.6367], ["La", 0.842, 0.0407, 0.8023], ["O", 0.1565, 0.3382, 0.9657], ["O", 0.2333, 0.2636, 0.8573], ["O", 0.0148, 0.0158, 0.9621], ["O", 0.8606, 0.0246, 0.687], ["La", 0.4571, 0.3283, 0.8789], ["O", 0.1621, 0.2694, 0.7136], ["Hf", 0.6224, 0.1416, 0.837], ["O", 0.043, 0.2053, 0.906], ["O", 0.3941, 0.7387, 0.8394], ["Hf", 0.9634, 0.7806, 0.827], ["O", 0.6685, 0.0285, 0.8636], ["La", 0.1642, 0.5189, 0.732], ["O", 0.8536, 0.283, 0.8254], ["O", 0.8064, 0.642, 0.9631], ["N", 0.191, 0.047, 0.9071], ["La", 0.2674, 0.8317, 0.8666], ["La", 0.1447, 0.515, 0.9288], ["La", 0.7618, 0.5057, 0.729], ["O", 0.556, 0.757, 0.9068], ["O", 0.4027, 0.0688, 0.8375], ["La", 0.9626, 0.0651, 0.7324], ["O", 0.6603, 0.8151, 0.6367], ["O", 0.3608, 0.1944, 0.6356], ["O", 0.351, 0.6622, 0.6348], ["O", 0.8729, 0.9106, 0.8854], ["O", 0.497, 0.5217, 0.8467], ["O", 0.345, 0.3855, 0.9202], ["La", 0.6288, 0.7802, 0.8599], ["O", 0.8952, 0.3883, 0.6948], ["O", 0.8273, 0.1723, 0.6362], ["La", 0.9566, 0.803, 0.9233], ["O", 0.7681, 0.7756, 0.8163], ["O", 0.1622, 0.716, 0.7054], ["La", 0.3692, 0.8171, 0.6742], ["O", 0.419, 0.9588, 0.9059], ["La", 0.6116, 0.4817, 0.8043], ["La", 0.0158, 0.286, 0.6682], ["O", 0.9715, 0.5882, 0.9149], ["Hf", 0.8162, 0.8399, 0.6667], ["La", 0.25, 0.4752, 0.8387], ["Hf", 0.173, 0.2006, 0.9368], ["La", 0.6765, 0.0259, 0.9236], ["Hf", 0.2522, 0.0557, 0.8033], ["O", 0.3661, 0.2754, 0.7916], ["La", 0.6246, 0.1135, 0.7501], ["O", 0.3369, 0.6447, 0.9627], ["N", 0.1677, 0.8321, 0.6412], ["Hf", 0.9235, 0.4243, 0.7903], ["O", 0.669, 0.8365, 0.9633], ["O", 0.5765, 0.2772, 0.7152], ["O", 0.1049, 0.9982, 0.7634], ["O", 0.74, 0.9458, 0.7573], ["O", 0.197, 0.3403, 0.6354], ["N", 0.1646, 0.8382, 0.8137], ["La", 0.443, 0.5301, 0.6591], ["O", 0.4966, 0.0094, 0.9636], ["La", 0.3482, 0.8042, 0.7933], ["La", 0.6511, 0.1913, 0.6714], ["O", 0.6134, 0.0277, 0.8013], ["La", 0.8901, 0.473, 0.8673], ["La", 0.3647, 0.2461, 0.7407], ["La", 0.9753, 0.6226, 0.6667], ["O", 0.833, 0.6872, 0.6365], ["O", 0.265, 0.0211, 0.7121], ["O", 0.9952, 0.6155, 0.7533], ["O", 0.6397, 0.3271, 0.9664], ["O", 0.5793, 0.525, 0.7527], ["O", 0.5047, 0.0057, 0.6372], ["Hf", 0.0695, 0.0824, 0.8758], ["O", 0.9142, 0.2509, 0.766], ["O", 0.7611, 0.2924, 0.9074], ["N", 0.3593, 0.5948, 0.6953], ["Hf", 0.3283, 0.0011, 0.9394], ["O", 0.9862, 0.9944, 0.6366], ["La", 0.5438, 0.6055, 0.9396], ["N", 0.1653, 0.8327, 0.9583], ["O", 0.0031, 0.7459, 0.867], ["O", 0.6614, 0.6636, 0.688]]}, "definitions": "The barrier for holes is the channel's valence edge less the insulator's, and that for electrons is the insulator's conduction edge less the channel's. By our own rule, the glass's valence edge passes over one filled level for every 20 anions, which in oxides usually puts it 0.2 to 0.7 eV under the highest, and with nitrogen can put it further. Its conduction edge passes over up to as many empty levels that are spread over fewer than ten atoms.", "run_times": ["r²SCAN and HSE06 on the channel's crystal (8 atoms): 8 s on 16 vCPUs (Intel Xeon).", "melt, quench and vibrations of the glass with PET-MAD, 6 runs (95 atoms): 1,809 to 1,897 s each on 4 vCPUs (AMD EPYC).", "r²SCAN relaxation of the glass in the DFT code, 6 runs (95 atoms): 233 to 1,600 s each on 16 vCPUs (AMD EPYC, Intel Xeon).", "levels of the glass in the DFT code, once with HSE06 and twice with dielectric-dependent PBE0, 6 runs (95 atoms): 340 to 609 s each on 16 vCPUs (AMD EPYC, Intel Xeon).", "melt and quench of the insulator on the channel with PET-MAD, 10 runs (267 atoms): 984 to 2,404 s each on 16 vCPUs (AMD EPYC).", "r²SCAN relaxation of the stack in the DFT code, 10 runs (363 atoms): 242 to 751 s each on 16 vCPUs (AMD EPYC, Intel Xeon)."]}